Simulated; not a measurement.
{"formula": "BiMn3O8", "space_group": "P4_332", "property": "magnetocrystalline anisotropy and orbital moments", "method": {"name": "r²SCAN with spin–orbit coupling, by second variation with a local stand-in for r²SCAN's exchange–correlation kernel in the spins' response", "program": "dft", "known_error": "We haven't tested its orbital moments against measurements."}, "notes": ["The crystal and its order are cubic, so to second order in the coupling no direction is favoured. The fourth-order constant that is left isn't calculated.", "Orbital moments are means over a site's atoms, within atomic spheres, in second variation, and positive where parallel to the atom's spin.", "The finest k-mesh has 27 points, with 320 empty bands and a smearing of 0.05 eV.", "An element's sites are numbered as they come in the structure.", "The remaining notes are on the crystal's structure and ground state.", "In our tests on oxides, the gap in r²SCAN with a U missed measured ones by 0.5 eV on average, and was about as often too wide as too narrow.", "r²SCAN+U can choose the wrong magnetic order, or give one to a crystal that really has none."], "values": {"anisotropy_constant_MJ_per_m3": null, "spin_magnetisation_T": 0.61, "orbital_moments_μB": {"spins along a": {"Bi": 0.008, "Mn": -0.018, "O1": 0.002}}}, "structure": {"cell": {"a": 8.473}, "sites": [["Bi", "4a", 0.125, 0.125, 0.125], ["Mn", "12d", 0.125, 0.5983, 0.6517], ["O", "8c", 0.3761, 0.3761, 0.3761], ["O", "24e", 0.0707, 0.8617, 0.097]], "relaxed_in": "r²SCAN+U (U = 1.7 eV on Mn)", "starting_structure": "a calculated one from the Alexandria database"}, "ground_state": {"method": "r²SCAN+U", "program": "dft", "energy_above_hull_meV_per_atom": 123, "magnetic_order": "ferromagnetic"}, "notes_on_the_results": {"notes": ["Spin–orbit coupling is added to the collinear state by second variation. In r²SCAN the spin moments within atomic spheres are Bi −0.06, Mn 2.46, O1 0.03, O2 −0.07 μB. This calculation leaves out the U, so its moments and gap differ from the ground state's. Without spin–orbit coupling, and on a rough k-mesh, the gap is about 1.1 eV."]}, "run_times": {"this_property": ["r²SCAN single point with force-theorem magnetic anisotropy (48 atoms, 3×3×3 k-mesh, spin-polarised): 2.7 min on 16 vCPUs (Intel Xeon)."]}}